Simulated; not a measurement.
{"step": "O2* → 2 O*", "covered_by": "Me-amd*, 4 in the cell, or 2.5 a nm²", "abbreviations": {"Me-amd": "N,N'-dimethylacetamidinate, C4H9N2"}, "face": "Rh(111)", "about": "Part of a network of reactions for the thermal atomic layer deposition of Rh on itself. The slab was cut from the crystal at rev-vdW-DF2's lattice (a = 3.811 Å), and is 6.6 Å thick, with its lowest 50% of atoms held. In rev-vdW-DF2's tests of this slab with Cl, CO and an adatom, a finer k-mesh than the energies' moved an energy of adsorption by up to 0.01 eV (0.6%), a wider cell (where the site was the same) by 0.04 eV (2.1%), and more held layers by 0.06 eV (3.0%), where the percentages are of those energies' mean size. The clean slab has no moment in rev-vdW-DF2, but r²SCAN+rVV10 has a magnetic state that is 3 meV an atom lower, which isn't used.", "method": "Plane-wave PAW DFT in our DFT code. rev-vdW-DF2 made the structures and vibrations, from starts that learned potentials proposed, and r²SCAN+rVV10, optB88-vdW and RPBE are single points on those structures. optB88-vdW is close kin to rev-vdW-DF2, so their agreement shows little. RPBE has no dispersion, so it binds large fragments too weakly, to the slab and to each other. A star marks what is adsorbed. Energies are electronic, with no zero-point energy unless they say so. PET-MAD ran with D3 dispersion. The slab is Rh100, with its lowest 50 atoms held, in a cell of 1.57 nm² by 25 Å, with a dipole correction. Its k-mesh is 2×2 shifted for structures and 3×3 for energies, which are extrapolated from a Gaussian smearing of 0.2 eV. Each energy had a search for lower electronic states. rev-vdW-DF2's also tested for a magnet, and the other methods have spin only where it found one. In a bond or a structure the slab's atoms are marked (s) and the layer's (l), and z is from the slab's highest atom under the layer alone. Atoms count as bonded within 1.22 times the sum of their covalent radii plus 0.1 Å, and hollows of different stacking aren't told apart. Wavenumbers are with the slab held still, so by the reduced mass the stretch of a bond to one of its atoms is too low, by up to about half where that atom is much the lighter. The layer is held still too, so the stretch of a heavy atom's bond to one of its light atoms can be several times too low. The layer's copies are spectators, and whatever the equation names is added to them. Every structure has that same count, which stay whole on the slab but are arranged anew, and its energy is taken against the layer alone, as its own search arranged it, which needn't be the lowest way. What is added can squeeze the spectators into the rest of a small cell, which can cost more than on a wide face at this coverage. Only a metal atom that is added, bare or in a complex, may bond to spectators, and not if one of its ligands is their like. Any other bond to one counts as another species, and so as another step. Whether such a layer would form, or last at a process's temperature, isn't tested here. Each reactant and product is at its lowest found, in a cell of its own with the whole layer. But O2* was sought by landing the free molecule, so a lower form may lie behind a barrier. A path may pass through such a form, and the values still count from the given one.", "the_layer_alone_in_rev-vdW-DF2": {"copies_by_their_bonds": {"N to 1 Rh (×2)": 4}}, "search": "The learned potential PET-MAD began 18 scans and 40 guesses with the bonds half made, tried tops in 112 further arrangements of the spectators, and refined the lowest. DFT tried 3 of its lowest paths, and a lower one may exist. Moves between sites, of the spectators too, are taken to be faster than the step.", "known_errors": ["Against 15 barriers of small molecules on Ru, Rh, Ir and NiAl, derived from measurements (three are those of functionals that match molecular beams, one of them RPBE), the mean absolute error was 0.41 eV (46% of the mean size) in rev-vdW-DF2, 0.50 (55%) in r²SCAN+rVV10, 0.35 (39%) in optB88-vdW and 0.16 (18%) in RPBE. On average rev-vdW-DF2 put the 7 from the gas 0.56 eV (77%) too low, the 5 splittings on the surface 0.29 eV (31%) too low and the 3 recombinations 0.28 eV (22%) too high. In rev-vdW-DF2, 29 differences between them of over 0.2 eV (0.87 on average) were 58% off, and 86% had the right sign. So rev-vdW-DF2 missed our pass mark (0.2 eV and 25%, with differences under 50% off and 85% right in sign). RPBE met it. Trends between faces are barely tested. No measured case had a halogen, a precursor or a large ligand, or was on Mo or a silicide.", "That check is of clean faces. Among spectators only two values were checked, water's binding among O on Ru and CO's barrier to burning among O on Rh (with 0.44 of a layer, against the measured 0.5), and the mean absolute error was 0.18 eV (20% of the mean size) in rev-vdW-DF2, 0.33 (37%) in r²SCAN+rVV10, 0.18 (21%) in optB88-vdW and 0.27 (30%) in RPBE. These are too few for a pass.", "A lower arrangement may exist. A fragment that is no step's reactant has seldom had such a start.", "Of 161 random states and tops on covered faces, a search twice as long from another seed found one lower by over 0.1 eV for 29 (18%), by 1.12 eV at most, and only a higher one for 25. It found one for 1 of the 2 that had none.", "In 14 random cases with no spin in the narrower cells, VASP's r²SCAN+rVV10 gave the saddles' heights over their two ends within 0.008 eV of this program's on average (1.0% of their mean size), and 0.04 eV at worst."], "outcome": "The top is a saddle that was converged on DFT's forces, with a negative curvature along its mode. DFT relaxations from its two sides gave the structures before and after it. Those could stop at 0.05 eV/Å, so either may be a shelf and no true minimum.", "top_above_the_reactants_eV": {"covered": {"rev-vdW-DF2": 0.06, "r²SCAN+rVV10": 0.13, "optB88-vdW": 0.06, "RPBE": 0.11, "range": "0.07 eV, of values near zero (0.07 eV without RPBE)"}}, "top_above_the_free_molecule_eV": {"covered": {"rev-vdW-DF2": -1.93, "r²SCAN+rVV10": -1.9, "optB88-vdW": -2.01, "RPBE": -0.96, "range": "1.05 eV, 62% of their mean size (0.11 eV without RPBE)", "signs": "agree"}, "clean": {"rev-vdW-DF2": -1.61, "r²SCAN+rVV10": -1.56, "optB88-vdW": -1.66, "RPBE": -0.81}}, "top_above_the_products_eV": {"covered": {"rev-vdW-DF2": 2.6, "r²SCAN+rVV10": 2.83, "optB88-vdW": 2.57, "RPBE": 2.52, "range": "0.31 eV, 12% of their mean size (0.26 eV without RPBE)"}, "clean": {"rev-vdW-DF2": 2.81, "r²SCAN+rVV10": 3.08, "optB88-vdW": 2.8, "RPBE": 2.69}}, "reaction_energy_eV": {"covered": {"rev-vdW-DF2": -2.53, "r²SCAN+rVV10": -2.69, "optB88-vdW": -2.51, "RPBE": -2.4, "range": "0.29 eV, 11% of their mean size (0.18 eV without RPBE)", "signs": "agree"}}, "rise_of_the_top_from_the_clean_face_eV": {"rev-vdW-DF2": -0.32, "r²SCAN+rVV10": -0.34, "optB88-vdW": -0.35, "RPBE": -0.15, "range": "0.20 eV, 69% of their mean size (0.03 eV without RPBE)", "signs": "agree"}, "rates": {"about": "By transition-state theory, at kT/h over the highest in free energy of the top and the two sides, with no tunnelling, diffusion or count of equivalent paths. Where two fragments meet, a constant is per site, and is to be multiplied by both coverages. The adsorbate's atoms vibrate harmonically on a rigid slab, with imaginary modes and those under 50 cm⁻¹ raised to that, which understates the entropy of what is loosely bound. They leave out the layer's own vibrations and the entropy of its arrangements.", "°C": [200, 300, 400], "forward": {"rev-vdW-DF2_zero_point_change_to_the_top_eV": -0.03, "rev-vdW-DF2_prefactor_over_the_top_at_300_°C_per_s": "7.0e+12", "log10_rate_constant_per_s": {"rev-vdW-DF2": [12.4, 12.5, 12.6], "r²SCAN+rVV10": [11.7, 11.9, 12.1], "optB88-vdW": [12.5, 12.6, 12.7], "RPBE": [11.9, 12.1, 12.2], "range": [0.8, 0.7, 0.6], "range_without_RPBE": [0.8, 0.7, 0.6]}}, "backward": {"rev-vdW-DF2_zero_point_change_to_the_top_eV": -0.04, "rev-vdW-DF2_prefactor_over_the_top_at_300_°C_per_s": "1.7e+13", "log10_rate_constant_per_s": {"rev-vdW-DF2": [-14.1, -9.3, -5.9], "r²SCAN+rVV10": [-16.5, -11.3, -7.6], "optB88-vdW": [-13.8, -9.0, -5.7], "RPBE": [-13.2, -8.6, -5.3], "range": [3.3, 2.7, 2.3], "range_without_RPBE": [2.7, 2.3, 1.9]}}, "from_the_gas": {"about": "Of an ideal gas that is trapped at every collision, and then either leaves or takes this step, on 15 sites a nm². It assumes a free way to where the path begins, which may be a ready hole in the layer, so the real chance may be orders of magnitude lower.", "collisions_per_site_and_s_at_10_Pa": [14000.0, 13000.0, 12000.0], "log10_chance_per_collision_if_the_way_in_is_free": {"rev-vdW-DF2": [0.0, 0.0, 0.0], "r²SCAN+rVV10": [0.0, 0.0, 0.0], "optB88-vdW": [0.0, 0.0, 0.0], "RPBE": [0.0, 0.0, 0.0], "range": [0.0, 0.0, 0.0], "range_without_RPBE": [0.0, 0.0, 0.0]}}}, "in_rev-vdW-DF2": {"apart": {"O2*": "O to 1 Rh; O to 2 Rh", "O*": "O to 3 Rh"}, "along_the_path": {"before": {"eV_against_the_top_on_the_structures_mesh": -0.06, "parting_O1–O2_Å": 1.45, "bonded": "O to 1 Rh; O to 2 Rh"}, "top": {"eV_against_the_top_on_the_structures_mesh": 0.0, "parting_O1–O2_Å": 1.66, "bonded": "O to 1 Rh; O to 2 Rh"}, "after": {"eV_against_the_top_on_the_structures_mesh": -2.45, "parting_O1–O2_Å": 2.92, "bonded": "O to 3 Rh (×2)"}}, "at_the_top": {"bonds_to_the_slab_Å": {"O1–Rh(s)": [1.9], "O2–Rh(s)": [2.04, 2.05]}, "bader_charge_e": -0.99, "bader_charges_e": {"O1": -0.48, "O2": -0.51}, "work_function_eV": {"the_layer_alone": 3.09, "with_it": 3.21}, "wavenumbers_cm-1": "391i 154 243 259 458 519", "to_the_nearest_spectators_Å": ["O2–H(l) 2.84", "O1–C(l) 2.99", "O2–H(l) 3.65"], "structure_Å": "O1 0.00 0.00 1.76; O2 0.00 -1.64 1.50; Rh(s) 0.01 0.61 -0.04; Rh(s) -1.31 -1.75 -0.07; Rh(s) 1.31 -1.74 -0.07; H(l) -2.33 -1.23 3.06; C(l) 0.04 2.85 2.67; H(l) -1.09 -4.73 3.12"}}, "notes": ["Some of the clean face's values are from a cell of another width."], "doubts": ["The barrier to getting through the layer from the gas has no estimate here, and may be what limits this step."], "run_times": ["a search for a fragment's layers with the learned potential PET-MAD (220 atoms): 6,507 s on 16 vCPUs (AMD EPYC).", "anneals by molecular dynamics, and relaxations with a learned potential, and not DFT (160 atoms): 91 s on one shared H100.", "relaxations with a learned potential, and not DFT (160 atoms): 2 s on one shared H100.", "rev-vdW-DF2 relaxation of a slab in our DFT code, 4 runs (160 atoms): 304 to 665 s each on 16 vCPUs (AMD EPYC).", "rev-vdW-DF2 single point on a slab in our DFT code, with a search for lower electronic states, 3 runs (160 to 162 atoms): 145 to 1,943 s each on 16 vCPUs (AMD EPYC, Intel Xeon).", "a search for a fragment's poses with the learned potential PET-MAD (102 atoms): 197 s on 16 vCPUs (AMD EPYC).", "a search for a step's saddles with the learned potential PET-MAD, 2 runs (102 to 162 atoms): 371 to 2,229 s each on 16 vCPUs (AMD EPYC, Intel Xeon).", "a search for a fragment's poses among spectators with the learned potential PET-MAD (162 atoms): 854 s on 16 vCPUs (Intel Xeon).", "rev-vdW-DF2 search for a saddle and its ends in our DFT code, with the learned potential PET-MAD choosing the steps (162 atoms): 2,282 s on 16 vCPUs (AMD EPYC).", "r²SCAN+rVV10 single point on a slab in our DFT code, with a search for lower electronic states, 2 runs (160 to 162 atoms): 407 to 426 s each on 16 vCPUs (AMD EPYC).", "optB88-vdW single point on a slab in our DFT code, with a search for lower electronic states, 2 runs (160 to 162 atoms): 123 to 243 s each on 16 vCPUs (AMD EPYC, Intel Xeon).", "RPBE single point on a slab in our DFT code, with a search for lower electronic states, 2 runs (160 to 162 atoms): 148 to 175 s each on 16 vCPUs (AMD EPYC, Intel Xeon).", "rev-vdW-DF2 force constants of an adsorbate by finite differences in our DFT code (162 atoms): 1,694 s on 16 vCPUs (Intel Xeon)."]}